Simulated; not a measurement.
{"formula": "LaPdCd2", "space_group": "Cmcm", "property": "orbital make-up of the electronic states", "method": {"name": "r²SCAN, with Löwdin's projections of the states", "program": "our DFT code", "known_error": "In our tests on 61 crystals, our DFT code and VASP agreed within 0.05 eV on a centre and 1 point on a share nine times in ten, but another choice of orbitals often changes a share by 10 to 60% of itself, and typically moves a centre by 0.1 eV, or by 0.3 for an early metal's d and 0.7 for a metal's p."}, "notes": ["Our DFT code projects the states on free atoms' orbitals, made orthogonal by Löwdin's method, and our own script averages over energy, so counts and shares are approximate.", "A shell's centre is the mean energy of the middle 80% of its filled states, over all its element's atoms, and its marks are the means around their 10% and 90% points. Its count includes its share of the bonds, so a formally empty shell has one too.", "In our tests against measurement (in arXiv:1505.05245 and arXiv:2007.11150), r²SCAN put the d states of Zn and Cd 1.6 to 3.2 eV too high.", "Energies are from the Fermi level, and states are counted down to −12 eV, or −17 for La 5d and Cd 4d. A shell may have gaps between its marks, so its centre is a mean and needn't be a level. Weight in a distant band can pull a mark far out, and the centre too.", "Densities of states are of both spins, and are converged to about 5%, except beside narrow peaks and in dips. Those at the Fermi level are averaged over about 0.1 eV, so beside a steep edge they take in its tail.", "The d shell of La is wide enough to take in part of the neighbours' states, so its weight in the filled states and at the Fermi level can be too high.", "The f shell of La is empty in the free atom, so its count is mixed in from other states, and its weight in the filled states and at the Fermi level depends much on the projection."], "caution": "Some of these results are doubtful; see the notes after them.", "values": {"filled_shells": {"La 5d": {"electrons_per_atom": 2.5, "centre_eV": -2.18, "lower_mark_eV": -5.2, "upper_mark_eV": -0.3}, "La 4f": {"electrons_per_atom": 0.2, "centre_eV": -1.7, "lower_mark_eV": -4.4, "upper_mark_eV": -0.2}, "Pd 4d": {"electrons_per_atom": 9.4, "centre_eV": -3.23, "lower_mark_eV": -4.1, "upper_mark_eV": -2.3}, "Cd 4d": {"electrons_per_atom": 9.9, "centre_eV": -8.98, "lower_mark_eV": -9.3, "upper_mark_eV": -8.6}}, "states_at_the_fermi_level_per_eV_per_atom": 0.41, "mean_states_per_eV_per_atom_in_ranges_from_the_fermi_level": {"−1.5 to 0 eV": 0.47, "−0.3 to 0 eV": 0.49, "0 to 0.3 eV": 0.37, "0 to 1.5 eV": 0.5}, "shares_at_the_fermi_level_percent": {"La 5d": 48, "Pd 4d": 7, "La 4f": 5, "Cd 4d": 1, "the rest": 40}, "states_at_the_fermi_level_per_eV_per_atom_of_its_element": {"La 5d": 0.78, "La 4f": 0.088, "Pd 4d": 0.11, "Cd 4d": 0.007}}, "structure": {"cell": {"a": 4.345, "b": 10.132, "c": 8.444}, "sites": [["La", "4c", 0, 0.0635, 0.25], ["Pd", "4c", 0, 0.7807, 0.25], ["Cd", "8f", 0, 0.3537, 0.0492]], "relaxed_in": "r²SCAN", "starting_structure": "a calculated one from the Materials Project"}, "ground_state": {"method": "r²SCAN", "program": "our DFT code", "energy_above_hull_meV_per_atom": 0, "magnetic_order": "none"}, "notes_on_the_results": {"notes": ["Within 1.5 eV of the Fermi level the density of states, per eV and atom and averaged over about 0.1 eV, is highest (0.81) at +0.95 eV. It stays above half of that from +0.43 to +1.38 eV. Within 1.5 eV of the Fermi level it is lowest (0.36) at +1.40 eV.", "The rest of the states lies in shells that aren't named, such as most elements' outer s, or in no orbital, as between the atoms. At the Fermi level it is so large that the named shells are a poor description. Most metals' empty p shells aren't projected on, so their neighbours' counts and shares take in part of that weight."]}, "run_times": {"this_property": ["Our DFT code, r²SCAN single point with density of states (8 atoms, 405 k-points, 2,312-point k-mesh for the density of states): 30 s on 16 vCPUs (AMD EPYC)."]}}